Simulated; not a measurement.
{"formula": "In2TeS2", "space_group": "I4_1md", "property": "Seebeck coefficient against doping and temperature", "of": {"carriers": "holes"}, "method": {"name": "Boltzmann equation at a constant relaxation time, on HSE06's bands with spin–orbit coupling, as our own script fitted them to its levels and r²SCAN's", "program": "The DFT code and BoltzTraP2 26.3.1"}, "notes": ["BoltzTraP2 interpolated the bands from 65 k-points that symmetry leaves distinct, and misses further points near the edges by about 2 meV.", "Each mass is that of one parabolic band with as many holes and the same conductivity or Seebeck coefficient.", "The values without an axis are for grains of all orientations side by side.", "While one sign of carrier conducts, the coefficient depends on how the relaxation time changes with energy, and not on its length. The second set of values has scattering in proportion to the density of states, which in doped crystals missed measurements by more, nearly always falling short, and sometimes had the wrong sign.", "Doping only moves the Fermi level in the static crystal's bands, which is crude at 10²¹ per cm³. Phonon drag and polarons are left out, and whether the crystal can be so doped or so heated isn't calculated.", "The remaining notes are on the crystal's structure and ground state.", "The gap in r²SCAN+rVV10 is typically 20 to 30% too narrow, by our tests."], "caution": "Some of these results are doubtful; see the notes after them.", "values": {"net_doping_per_cm3": [1e+18, 1e+19, 1e+20, 1e+21], "seebeck_coefficient_microvolt_per_K": {"300 K": [565, 372, 216, 105], "600 K": [724, 526, 332, 153], "900 K": [776, 577, 380, 188]}, "seebeck_coefficient_with_scattering_by_density_of_states_microvolt_per_K": {"300 K": [433, 238, 66, -35], "600 K": [592, 394, 200, 40], "900 K": [672, 473, 277, 103]}, "seebeck_coefficient_by_axis_microvolt_per_K": {"a": {"300 K": [552, 360, 205, 101], "600 K": [719, 521, 328, 153], "900 K": [777, 578, 381, 192]}, "c": {"300 K": [606, 414, 250, 115], "600 K": [736, 538, 342, 152], "900 K": [773, 574, 376, 179]}}, "conductivity_over_relaxation_time_1e18_per_ohm_m_s": {"300 K": [0.014, 0.14, 1.1, 6.1], "600 K": [0.0058, 0.058, 0.55, 4.2], "900 K": [0.004, 0.04, 0.39, 3.3]}, "conductivity_over_relaxation_time_by_axis_1e18_per_ohm_m_s": {"a": {"300 K": [0.017, 0.16, 1.2, 6.3], "600 K": [0.0062, 0.062, 0.59, 4.4], "900 K": [0.0042, 0.042, 0.41, 3.6]}, "c": {"300 K": [0.0098, 0.096, 0.84, 5.7], "600 K": [0.0049, 0.049, 0.48, 3.9], "900 K": [0.0034, 0.034, 0.34, 2.9]}}, "fermi_level_below_the_valence_band_top_eV": {"300 K": [-0.1, -0.04, 0.03, 0.11], "600 K": [-0.3, -0.18, -0.06, 0.07], "900 K": [-0.53, -0.35, -0.17, 0.02]}, "conductivity_mass_in_electron_masses": {"300 K": [2.0, 2.0, 2.6, 4.6], "600 K": [4.9, 4.9, 5.1, 6.6], "900 K": [7.1, 7.1, 7.3, 8.4]}, "seebeck_mass_in_electron_masses": {"300 K": [1.7, 1.8, 2.4, 3.8], "600 K": [3.0, 3.0, 3.0, 3.1], "900 K": [3.0, 3.0, 3.0, 2.9]}, "highest_power_factor_over_relaxation_time_1e10_W_per_m_K2_s": {"300 K": 7.6, "600 K": 10, "900 K": 12}, "doping_at_that_power_factor_per_cm3": {"300 K": 5e+20, "600 K": 7e+20, "900 K": 1e+21}, "seebeck_coefficient_at_that_power_factor_microvolt_per_K": {"300 K": 139, "600 K": 182, "900 K": 188}, "gap_of_these_bands_eV": 2.38}, "structure": {"cell": {"a": 7.53, "c": 10.926}, "sites": [["In", "8b", 0, 0.2286, 0], ["Te", "4a", 0, 0, 0.5843], ["S", "8b", 0, 0.2555, 0.2255]], "relaxed_in": "r²SCAN+rVV10", "starting_structure": "a calculated one, made by putting other elements into a structure from the Materials Project or the Crystallography Open Database and relaxing it with the learned potential PET-OMat"}, "ground_state": {"method": "r²SCAN+rVV10", "program": "dft", "energy_above_hull_meV_per_atom": 35, "magnetic_order": "none"}, "notes_on_the_results": {"notes": ["The bands are r²SCAN's, corrected by a fit to HSE06's own levels at 35 k-points. Near the edges the fit misses a point that is left out of it by about 1 meV, on average.", "The bands have a gap of 2.38 eV, against a gap of 1.95 eV in r²SCAN with spin–orbit coupling.", "Within 0.3 eV of their top, the valence bands have maxima at Γ (one valley), at a point near k = (0.37, 0.29, 0) (4 valleys, with one spin, 0.09 eV lower) and at Γ (one valley, 0.17 eV lower). Here k is in the reciprocal axes of the conventional cell. Valleys with a barrier of under 15 meV between them count as one. Where the coupling parts the spins, a valley that is named for a point may lie beside it.", "The highest power factor is sought among the dopings of 10¹⁷ to 10²¹ per cm³ that give the coefficient the carriers' own sign, and leave the Fermi level within 0.5 eV of the gap. At 900 K it is still rising at one of those limits."], "on_the_method": {"known_error": "In our only tests with gaps over 1 eV in r²SCAN, on three oxides and TiCoSb, whose gaps reach 2.2 eV, it fell short of all 14 measured coefficients, typically by a third."}}, "run_times": {"this_property": ["r²SCAN single point, 2 runs (10 atoms): 8 s (3×3×3 k-mesh) and 13 s (5×5×5 k-mesh) on 4 vCPUs (AMD EPYC).", "r²SCAN single point with band energies, 3 runs (10 atoms, 3×3×3 k-mesh): from 12 s (bands at 16 k-points) to 22 s (bands at 42 k-points) on 4 vCPUs (AMD EPYC), summing to 47 s.", "r²SCAN+SOC single point with band energies, 3 runs (10 atoms, 3×3×3 k-mesh): from 15 s (bands at 19 k-points) to 43 s (bands at 49 k-points) on 16 vCPUs (AMD EPYC), summing to 75 s.", "r²SCAN+SOC single point with band energies, 2 runs (10 atoms, 3×3×3 k-mesh): 27 s (bands at 5 k-points) and 30 s (bands at 7 k-points) on 4 vCPUs (AMD EPYC).", "Gaussian-process model of a hybrid's correction to the bands, 3 runs: 1 to 2 s each on 4 vCPUs (Intel Xeon), summing to 4 s.", "HSE06+SOC single point with band energies, 2 runs (10 atoms, 16 k-points, light settings): 5.2 min (bands at 12 k-points) and 6.3 min (bands at 18 k-points) on 16 vCPUs (AMD EPYC).", "BoltzTraP2, band interpolation and Boltzmann transport (10 atoms, 14 bands, 65 irreducible k-points): 10 s on 4 vCPUs (Intel Xeon).", "BoltzTraP2, band interpolation and search for valleys (10 atoms, 14 bands, 65 irreducible k-points): 8 s on 4 vCPUs (Intel Xeon).", "Together these used 3.6 vCPU-hours."]}}